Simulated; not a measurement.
{"formula": "Sr3Ag4Sn7", "space_group": "C2/m", "property": "electric field gradients and quadrupole couplings", "method": {"name": "r²SCAN", "program": "dft", "known_error": "In our tests on 74 crystals, 83 quadrupole couplings of various elements lay typically 10% from the measured ones, and within 25% four times in five, though small ones can be far off."}, "notes": ["The gradients are for atoms at rest. Vzz is the tensor's principal value of largest size. A coupling is the size of eQVzz/h, for the isotope's tabulated quadrupole moment Q (Stone, IAEA, INDC(NDS)-0833, 2021). A site's number counts its element's sites in the structure's order.", "Spin–orbit coupling is left out, which can move the gradients at and beside Sn. In our tests it moved some heavy elements' by next to nothing, and Bi's in Bi₂Se₃ by over half.", "The remaining notes are on the crystal's structure and ground state.", "r²SCAN puts grey tin, the reference for Sn, about 0.1 eV per atom too far below white tin, the metal (against the real difference in Mehl et al., arXiv:2010.07168). So a metal's formation energy can be about 0.1 eV too high for each Sn atom, as our fit to measured intermetallics also finds, with a wide scatter. That changes its energy above the hull only where elemental Sn is a competing phase."], "caution": "Some of these results are doubtful; see the notes after them.", "structure": {"cell": {"a": 17.436, "b": 4.81, "c": 10.844, "beta": 126.29}, "sites": [["Sr", "2a", 0, 0, 0], ["Sr", "4i", 0.3097, 0, 0.3206], ["Ag", "4i", 0.1436, 0, 0.4182], ["Ag", "4i", 0.3416, 0, 0.9591], ["Sn", "2c", 0, 0, 0.5], ["Sn", "4i", 0.1594, 0, 0.8976], ["Sn", "4i", 0.3388, 0, 0.7036], ["Sn", "4i", 0.4917, 0, 0.2838]], "relaxed_in": "r²SCAN", "starting_structure": "a calculated one from the Alexandria database"}, "values": {"sites": {"Sr1": {"Vzz_1e21_V_per_m2": -2.32, "asymmetry": 0.84, "Vzz_axis": "at 44° to its shortest bond (to Ag)", "isotope": "87Sr", "quadrupole_coupling_size_MHz": 17.1, "highest_NQR_line_MHz": 2.68}, "Sr2": {"Vzz_1e21_V_per_m2": -0.96, "asymmetry": 1.0, "isotope": "87Sr", "quadrupole_coupling_size_MHz": 7.05, "highest_NQR_line_MHz": 1.07}, "Ag1": {"Vzz_1e21_V_per_m2": 2.42, "asymmetry": 0.43}, "Ag2": {"Vzz_1e21_V_per_m2": -2.95, "asymmetry": 0.34}, "Sn1": {"Vzz_1e21_V_per_m2": -19.9, "asymmetry": 0.62}, "Sn2": {"Vzz_1e21_V_per_m2": -18.7, "asymmetry": 0.05}, "Sn3": {"Vzz_1e21_V_per_m2": 6.16, "asymmetry": 0.2}, "Sn4": {"Vzz_1e21_V_per_m2": 11.6, "asymmetry": 0.96}}}, "ground_state": {"method": "r²SCAN", "program": "dft", "energy_above_hull_meV_per_atom": 35, "magnetic_order": "none"}, "notes_on_the_results": {"notes": ["At Ag1, Ag2, Sn1, Sn2, Sn3 and Sn4, a coarser mesh of k-points may change the gradient by up to a quarter, or by 0.04 × 10²¹ V/m² where it is small.", "Where the asymmetry is near 1, Vzz's sign and axis say little."]}, "run_times": {"this_property": ["r²SCAN single point with electric field gradients, 2 runs (14 atoms): 16 s (240 k-points) and 36 s (648 k-points) on 16 vCPUs (AMD EPYC)."]}}